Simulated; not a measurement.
{"formula": "MgCo4P12O36", "space_group": "P1", "property": "electric field gradients and quadrupole couplings", "method": {"name": "r²SCAN+U (U = 2.3 eV on Co)", "program": "dft", "known_error": "In our tests on 74 crystals, none a known magnet or with a U, 83 quadrupole couplings lay typically 10% from the measured ones, but small ones can be far off, and in four salts with nearly degenerate d orbitals Fe's Mössbauer splittings were mostly 1.6 to 3 times too large."}, "notes": ["The gradients are for atoms at rest. Vzz is the tensor's principal value of largest size. A coupling is the size of eQVzz/h, for the isotope's tabulated quadrupole moment Q (Stone, IAEA, INDC(NDS)-0833, 2021). A site's number counts its element's sites in the structure's order.", "The gradients are those of the magnetic state, whose order, uneven filling of the orbitals or slight distortion can give a site a gradient or an asymmetry that the structure's symmetry forbids. Where it makes a site's atoms differ, the largest is given. An NQR line leaves out the hyperfine field of that order, which would split it.", "The remaining notes are on the crystal's structure and ground state.", "r²SCAN+U can choose the wrong magnetic order, or give one to a crystal that really has none."], "caution": "Some of these results are doubtful; see the notes after them.", "structure": {"cell": {"a": 8.391, "b": 8.488, "c": 8.612, "alpha": 91.27, "beta": 90.38, "gamma": 90.24}, "sites": [["Mg", "1a", 0.0011, -0.0003, -0.0001], ["Co", "1a", 0.0228, 0.282, 0.7609], ["Co", "1a", 0.293, 0.7637, 0.9607], ["Co", "1a", 0.5223, 0.4915, 0.4658], ["Co", "1a", 0.7712, 0.9868, 0.2733], ["P", "1a", 0.1209, 0.8081, 0.2953], ["P", "1a", 0.184, 0.3157, 0.4297], ["P", "1a", 0.3352, 0.1471, 0.9246], ["P", "1a", 0.3536, 0.8283, 0.5591], ["P", "1a", 0.4478, 0.4394, 0.0644], ["P", "1a", 0.4648, 0.1205, 0.421], ["P", "1a", 0.6212, 0.949, 0.9188], ["P", "1a", 0.6844, 0.4563, 0.8052], ["P", "1a", 0.8295, 0.6178, 0.2932], ["P", "1a", 0.856, 0.9353, 0.6642], ["P", "1a", 0.9454, 0.3163, 0.1763], ["P", "1a", 0.9661, 0.6546, 0.8093], ["O", "1a", 0.0044, 0.67, 0.3499], ["O", "1a", 0.0204, 0.9404, 0.2324], ["O", "1a", 0.0352, 0.7609, 0.9361], ["O", "1a", 0.0608, 0.5162, 0.7605], ["O", "1a", 0.0566, 0.2626, 0.5354], ["O", "1a", 0.1058, 0.3601, 0.2682], ["O", "1a", 0.1935, 0.8585, 0.4592], ["O", "1a", 0.2446, 0.0093, 0.9884], ["O", "1a", 0.2475, 0.7491, 0.1908], ["O", "1a", 0.2566, 0.2295, 0.7942], ["O", "1a", 0.2885, 0.1688, 0.3723], ["O", "1a", 0.2908, 0.4479, 0.4819], ["O", "1a", 0.3037, 0.7992, 0.7208], ["O", "1a", 0.336, 0.5383, 0.9747], ["O", "1a", 0.3741, 0.2643, 0.0652], ["O", "1a", 0.432, 1.0015, 0.558], ["O", "1a", 0.4626, 0.7181, 0.4743], ["O", "1a", 0.4951, 0.4766, 0.2269], ["O", "1a", 0.5092, 0.0938, 0.8752], ["O", "1a", 0.5233, 0.8163, 0.9721], ["O", "1a", 0.5381, 0.0356, 0.2867], ["O", "1a", 0.5491, 0.2627, 0.4882], ["O", "1a", 0.5605, 0.5117, 0.6949], ["O", "1a", 0.6068, 0.4114, 0.9657], ["O", "1a", 0.6913, 0.9089, 0.7516], ["O", "1a", 0.7486, 0.7525, 0.2207], ["O", "1a", 0.7503, 0.5391, 0.427], ["O", "1a", 0.7573, 0.0029, 0.0213], ["O", "1a", 0.7924, 0.6046, 0.8619], ["O", "1a", 0.7912, 0.3241, 0.7575], ["O", "1a", 0.8219, 0.9754, 0.5028], ["O", "1a", 0.8372, 0.2148, 0.2654], ["O", "1a", 0.8717, 0.4882, 0.1598], ["O", "1a", 0.9296, 0.762, 0.6638], ["O", "1a", 0.9617, 0.0397, 0.7657], ["O", "1a", 0.9953, 0.2524, 0.0191]], "relaxed_in": "r²SCAN+U (U = 2.3 eV on Co)", "starting_structure": "a calculated one from the Materials Project"}, "values": {"sites": {"Mg": {"Vzz_1e21_V_per_m2": -0.82, "asymmetry": 0.87, "isotope": "25Mg", "quadrupole_coupling_size_MHz": 3.97, "highest_NQR_line_MHz": 1.07}, "Co1": {"Vzz_1e21_V_per_m2": 10.4, "asymmetry": 0.39, "Vzz_axis": "at 59° to its shortest bond (to O)", "isotope": "59Co", "quadrupole_coupling_size_MHz": 105, "highest_NQR_line_MHz": 22.2}, "Co2": {"Vzz_1e21_V_per_m2": 10.4, "asymmetry": 0.29, "Vzz_axis": "at 46° to its shortest bond (to O)", "isotope": "59Co", "quadrupole_coupling_size_MHz": 106, "highest_NQR_line_MHz": 22.4}, "Co3": {"Vzz_1e21_V_per_m2": 20.6, "asymmetry": 0.26, "Vzz_axis": "at 41° to its shortest bond (to O)", "isotope": "59Co", "quadrupole_coupling_size_MHz": 209, "highest_NQR_line_MHz": 44.6}, "Co4": {"Vzz_1e21_V_per_m2": 8.52, "asymmetry": 0.83, "Vzz_axis": "at 70° to its shortest bond (to O)", "isotope": "59Co", "quadrupole_coupling_size_MHz": 86.5, "highest_NQR_line_MHz": 17.2}, "P1": {"Vzz_1e21_V_per_m2": -5.76, "asymmetry": 0.64}, "P2": {"Vzz_1e21_V_per_m2": -6.83, "asymmetry": 0.53}, "P3": {"Vzz_1e21_V_per_m2": -5.47, "asymmetry": 0.98}, "P4": {"Vzz_1e21_V_per_m2": -7.02, "asymmetry": 0.68}, "P5": {"Vzz_1e21_V_per_m2": -7.49, "asymmetry": 0.58}, "P6": {"Vzz_1e21_V_per_m2": -6.66, "asymmetry": 0.79}, "P7": {"Vzz_1e21_V_per_m2": -7.16, "asymmetry": 0.47}, "P8": {"Vzz_1e21_V_per_m2": -6.95, "asymmetry": 0.52}, "P9": {"Vzz_1e21_V_per_m2": -7.11, "asymmetry": 0.77}, "P10": {"Vzz_1e21_V_per_m2": -7.03, "asymmetry": 0.5}, "P11": {"Vzz_1e21_V_per_m2": -5.61, "asymmetry": 0.83}, "P12": {"Vzz_1e21_V_per_m2": -6.55, "asymmetry": 0.66}, "O1": {"Vzz_1e21_V_per_m2": 13.9, "asymmetry": 0.37, "isotope": "17O", "quadrupole_coupling_size_MHz": 8.62, "highest_NQR_line_MHz": 2.52}, "O2": {"Vzz_1e21_V_per_m2": 9.65, "asymmetry": 0.16, "isotope": "17O", "quadrupole_coupling_size_MHz": 5.97, "highest_NQR_line_MHz": 1.78}, "O3": {"Vzz_1e21_V_per_m2": 8.56, "asymmetry": 0.54, "isotope": "17O", "quadrupole_coupling_size_MHz": 5.3, "highest_NQR_line_MHz": 1.51}, "O4": {"Vzz_1e21_V_per_m2": 8.97, "asymmetry": 0.29, "isotope": "17O", "quadrupole_coupling_size_MHz": 5.55, "highest_NQR_line_MHz": 1.64}, "O5": {"Vzz_1e21_V_per_m2": 8.97, "asymmetry": 0.17, "isotope": "17O", "quadrupole_coupling_size_MHz": 5.55, "highest_NQR_line_MHz": 1.66}, "O6": {"Vzz_1e21_V_per_m2": 13.9, "asymmetry": 0.33, "isotope": "17O", "quadrupole_coupling_size_MHz": 8.61, "highest_NQR_line_MHz": 2.53}, "O7": {"Vzz_1e21_V_per_m2": 14.5, "asymmetry": 0.28, "isotope": "17O", "quadrupole_coupling_size_MHz": 8.97, "highest_NQR_line_MHz": 2.65}, "O8": {"Vzz_1e21_V_per_m2": 9.1, "asymmetry": 0.45, "isotope": "17O", "quadrupole_coupling_size_MHz": 5.64, "highest_NQR_line_MHz": 1.63}, "O9": {"Vzz_1e21_V_per_m2": 9.02, "asymmetry": 0.06, "isotope": "17O", "quadrupole_coupling_size_MHz": 5.58, "highest_NQR_line_MHz": 1.67}, "O10": {"Vzz_1e21_V_per_m2": 8.91, "asymmetry": 0.4, "isotope": "17O", "quadrupole_coupling_size_MHz": 5.52, "highest_NQR_line_MHz": 1.61}, "O11": {"Vzz_1e21_V_per_m2": 13.2, "asymmetry": 0.47, "isotope": "17O", "quadrupole_coupling_size_MHz": 8.17, "highest_NQR_line_MHz": 2.36}, "O12": {"Vzz_1e21_V_per_m2": 9.58, "asymmetry": 0.36, "isotope": "17O", "quadrupole_coupling_size_MHz": 5.93, "highest_NQR_line_MHz": 1.74}, "O13": {"Vzz_1e21_V_per_m2": 10.3, "asymmetry": 0.13, "isotope": "17O", "quadrupole_coupling_size_MHz": 6.35, "highest_NQR_line_MHz": 1.9}, "O14": {"Vzz_1e21_V_per_m2": 9.38, "asymmetry": 0.2, "isotope": "17O", "quadrupole_coupling_size_MHz": 5.8, "highest_NQR_line_MHz": 1.73}, "O15": {"Vzz_1e21_V_per_m2": 13.5, "asymmetry": 0.47, "isotope": "17O", "quadrupole_coupling_size_MHz": 8.35, "highest_NQR_line_MHz": 2.41}, "O16": {"Vzz_1e21_V_per_m2": 14.0, "asymmetry": 0.4, "isotope": "17O", "quadrupole_coupling_size_MHz": 8.69, "highest_NQR_line_MHz": 2.53}, "O17": {"Vzz_1e21_V_per_m2": 10.3, "asymmetry": 0.22, "isotope": "17O", "quadrupole_coupling_size_MHz": 6.35, "highest_NQR_line_MHz": 1.89}, "O18": {"Vzz_1e21_V_per_m2": 10.7, "asymmetry": 0.17, "isotope": "17O", "quadrupole_coupling_size_MHz": 6.6, "highest_NQR_line_MHz": 1.97}, "O19": {"Vzz_1e21_V_per_m2": 14.1, "asymmetry": 0.36, "isotope": "17O", "quadrupole_coupling_size_MHz": 8.76, "highest_NQR_line_MHz": 2.56}, "O20": {"Vzz_1e21_V_per_m2": 9.19, "asymmetry": 0.21, "isotope": "17O", "quadrupole_coupling_size_MHz": 5.69, "highest_NQR_line_MHz": 1.69}, "O21": {"Vzz_1e21_V_per_m2": 8.42, "asymmetry": 0.47, "isotope": "17O", "quadrupole_coupling_size_MHz": 5.21, "highest_NQR_line_MHz": 1.5}, "O22": {"Vzz_1e21_V_per_m2": 9.59, "asymmetry": 0.38, "isotope": "17O", "quadrupole_coupling_size_MHz": 5.93, "highest_NQR_line_MHz": 1.73}, "O23": {"Vzz_1e21_V_per_m2": 9.51, "asymmetry": 0.13, "isotope": "17O", "quadrupole_coupling_size_MHz": 5.88, "highest_NQR_line_MHz": 1.76}, "O24": {"Vzz_1e21_V_per_m2": 14.4, "asymmetry": 0.22, "isotope": "17O", "quadrupole_coupling_size_MHz": 8.94, "highest_NQR_line_MHz": 2.66}, "O25": {"Vzz_1e21_V_per_m2": 14.0, "asymmetry": 0.28, "isotope": "17O", "quadrupole_coupling_size_MHz": 8.65, "highest_NQR_line_MHz": 2.56}, "O26": {"Vzz_1e21_V_per_m2": 8.74, "asymmetry": 0.35, "isotope": "17O", "quadrupole_coupling_size_MHz": 5.41, "highest_NQR_line_MHz": 1.59}, "O27": {"Vzz_1e21_V_per_m2": 9.48, "asymmetry": 0.32, "isotope": "17O", "quadrupole_coupling_size_MHz": 5.87, "highest_NQR_line_MHz": 1.73}, "O28": {"Vzz_1e21_V_per_m2": 9.41, "asymmetry": 0.28, "isotope": "17O", "quadrupole_coupling_size_MHz": 5.82, "highest_NQR_line_MHz": 1.72}, "O29": {"Vzz_1e21_V_per_m2": 13.5, "asymmetry": 0.45, "isotope": "17O", "quadrupole_coupling_size_MHz": 8.35, "highest_NQR_line_MHz": 2.42}, "O30": {"Vzz_1e21_V_per_m2": 9.39, "asymmetry": 0.18, "isotope": "17O", "quadrupole_coupling_size_MHz": 5.81, "highest_NQR_line_MHz": 1.73}, "O31": {"Vzz_1e21_V_per_m2": 9.97, "asymmetry": 0.1, "isotope": "17O", "quadrupole_coupling_size_MHz": 6.17, "highest_NQR_line_MHz": 1.85}, "O32": {"Vzz_1e21_V_per_m2": 9.19, "asymmetry": 0.15, "isotope": "17O", "quadrupole_coupling_size_MHz": 5.69, "highest_NQR_line_MHz": 1.7}, "O33": {"Vzz_1e21_V_per_m2": 14.0, "asymmetry": 0.47, "isotope": "17O", "quadrupole_coupling_size_MHz": 8.66, "highest_NQR_line_MHz": 2.5}, "O34": {"Vzz_1e21_V_per_m2": 13.4, "asymmetry": 0.48, "isotope": "17O", "quadrupole_coupling_size_MHz": 8.28, "highest_NQR_line_MHz": 2.38}, "O35": {"Vzz_1e21_V_per_m2": 9.73, "asymmetry": 0.36, "isotope": "17O", "quadrupole_coupling_size_MHz": 6.02, "highest_NQR_line_MHz": 1.76}, "O36": {"Vzz_1e21_V_per_m2": 9.74, "asymmetry": 0.51, "isotope": "17O", "quadrupole_coupling_size_MHz": 6.03, "highest_NQR_line_MHz": 1.73}}}, "ground_state": {"method": "r²SCAN+U", "program": "dft", "energy_above_hull_meV_per_atom": 23, "magnetic_order": "ferromagnetic", "kind_of_order_is_decided_in_this_method": false}, "notes_on_the_results": {"notes": ["By Löwdin's projections, Co1's d orbitals hold 6.98 electrons, and dxy + dx²−y² − (dxz + dyz)/2 − dz² is +0.45, with z along the axis of Vzz; Co2's d orbitals hold 7.01 electrons, and dxy + dx²−y² − (dxz + dyz)/2 − dz² is +0.39, with z along the axis of Vzz; Co3's d orbitals hold 6.74 electrons, and dxy + dx²−y² − (dxz + dyz)/2 − dz² is +0.71, with z along the axis of Vzz. These counts move charge from anions to cations, so they compare only between sites with like neighbours, and to about 0.03 electron. A positive imbalance makes Vzz more positive, but uneven p orbitals, which aren't counted, often outweigh it.", "At Mg, P1, P2, P3, P4, P5, P6, P7, P8, P9, P10, P11, P12, O1, O2, O3, O4, O5, O6, O7, O8, O9, O10, O11, O12, O13, O14, O15, O16, O17, O18, O19, O20, O21, O22, O23, O24, O25, O26, O27, O28, O29, O30, O31, O32, O33, O34, O35 and O36, a coarser mesh of k-points may change the gradient by up to a quarter, or by 0.04 × 10²¹ V/m² where it is small.", "Where the asymmetry is near 1, Vzz's sign and axis say little.", "The remaining notes are on the crystal's structure and ground state.", "The magnetic order is undecided, since the lowest states are too close to rank with confidence.", "The electrons with a U may settle in several states, and this is the lowest that a search found in this cell.", "The ground state's Fermi level lies less than 0.1 eV above a gap of about 0.5 eV, with 2 electrons between them for every 53 atoms, and less than 0.1 eV below a gap of about 0.6 eV, with 1 hole between them for every 53 atoms.", "The crystal comes out as a metal with its U, which suits insulators: a U favours moments, and an order of charges or orbitals that would open a gap can be missed."]}, "run_times": {"this_property": ["r²SCAN+U single point with electric field gradients, 2 runs (53 atoms, spin-polarised): 8.3 min (90 k-points) and 26 min (168 k-points) on 16 vCPUs (AMD EPYC).", "r²SCAN+U single point (53 atoms, 144 k-points, spin-polarised): 29 min on 16 vCPUs (AMD EPYC).", "Together these used 17 vCPU-hours."]}}